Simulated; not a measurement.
{"property": "capture of carriers at a defect's level", "host": "α-Al₂O₃", "formula": "Al2O3", "space_group": "R-3c", "defect": "N on a site of O next to Si on a site of Al", "symbol": "N_O–Si_Al", "level": "(0/-1)", "series": ["Capture at the levels of N_O–Si_Al in α-Al₂O₃", "Capture at the (0/-1) level of N_O in α-Al₂O₃, alone and with a neighbouring defect", "Capture at the (0/-1) level of Si_Al in α-Al₂O₃, alone and with a neighbouring defect"], "method": "Every value is calculated by DFT, and not measured, in our plane-wave PAW DFT code. Each is under its method's name: the screened hybrid HSE06; DD-r²SCAN, which is r²SCAN with a share of 1/ε∞ = 0.322 of unscreened exact exchange; the middle-range hybrid HISS; or plain r²SCAN, whose gap is too narrow. The cell has 190 sites, on r²SCAN's lattice, with one mean-value k-point and smooth cutoffs centred on 510 eV (HSE06 and HISS) and 540 eV (DD-r²SCAN and r²SCAN). Each charge's start came from a search of many sites, shapes and spins in r²SCAN and HSE06, on an earlier build. HSE06 relaxed those starts. To find two states that a downhill path joins, one charge's structure is then given the other charge and relaxed. Each method relaxed both states at those spins, and followed each along the line through the minima, with closed shells kept unpolarised. Lower electronic states were searched for at both minima's structures, and not at the other points. The points take a looser SCF tolerance than the default, which moved a test's energy by under 0.2 meV. Where the carrier leaves its orbital on the defect, the difference of the two curves is extended as a straight line. Levels have Kumagai and Oba's correction (Phys. Rev. B 89, 195205), and count from that method's own band edges. The ions beyond the cell are added, as a second vibration that a point charge displaces, to the relaxation energies, Huang–Rhys factors, light, barriers and cross-sections. Cross-sections follow Alkauskas, Yan and Van de Walle (Phys. Rev. B 90, 075202), on each method's anharmonic curves. All take HSE06's electron–phonon coupling with the bands within 26 meV of the edge, uncorrected for the cell's charge, and a point charge's Sommerfeld factor at HSE06's harmonic mean mass. That analysis is by our own code. There is no spin–orbit coupling, dispersion term, vibrational entropy or narrowing of the gap by vibrations.", "lab_check": {"result": "This kind missed most of the marks that were set before it was compared with measurements. Only its levels passed. The figures are HSE06's, mostly for Si, Ge and GaN, and no gate oxide or silicon nitride was checked.", "levels": "Passed in HSE06 and DD-r²SCAN, and missed in the other two. 55 of 57 were found, and missed by 0.13 eV on average (10% of the gap), and by up to 0.67. DD-r²SCAN's missed by 0.13, HISS's by 0.18 and r²SCAN's by 0.28. Differences within a host missed by 0.14 eV, which is 90% of their mean size, though those over 0.2 eV had the right sign in 93% of pairs. The only three in oxides (Ga₂O₃ and ZnO) were all about 0.4 eV too shallow (34 to 71% of their depth). HSE06's gaps of GaN and AlN are 8% too narrow, and the other hybrids' 5 to 16% too wide. Oxides' gaps may be further off.", "relaxation_energies": "Missed. 20 were too large by 0.17 eV on average (53% of the measured mean), as an offset and not a factor, and the other hybrids' were larger still. In GaN about 0.07 eV of that comes from how the measured ones are defined. Changes within a host were good to 28%, and those over 0.1 eV had the right sign in 96% of pairs. Ten phonon energies were 37% too low, largely as they leave out the ions beyond the cell.", "light": "Missed. All 16 energies were too low, by 0.45 eV on average (17%; DD-r²SCAN's missed by 12% and HISS's by 11%) and by up to 1.3 in ZnO, though changes over 0.2 eV within a host all had the right sign. Ten widths in GaN were within 11% on average, but their order was unreliable.", "cross_sections": "Missed badly. 30 of 44 got a value. The 16 that release under three times their relaxation energy were off by a median factor of 10, and by up to 10⁵. The other 14 were off by a median factor of about 6,000, and by up to 10¹⁰ or more, nearly all too low, as were all 7 at attractive centres.", "barriers": "Missed. The cross-sections' own had a value for only 11, which missed by 0.02 eV on average, or as much as their size. Of the 16 classical barriers on the curves, 8 were under 0.1 eV, and the rest were 0.12 to 2.3 eV. So a high barrier or a small cross-section here doesn't show that the real capture is slow."}, "known_error": "A random sample, of 69 levels of 25 defects, was repeated in HSE06 in a cell about twice as large, at one k-point. In gaps over 2 eV the levels moved by 0.3% of the gap on average, the relaxation energies by 1.5% of their mean and the barriers by 5% of theirs. In narrower gaps those were 1.3%, 7% and 27%, the last mostly in a few cases. Cross-sections typically moved under twofold, but at worst by over 10⁵ (in Ge). By the later, fuller set of those repeats, about one in nine distances between the minima, and one in seven Huang–Rhys factors, moved by 10% or more. Searching 26 crossings in all coordinates changed their barriers by about 20% of their mean, and lowered 5 by over 0.1 eV. In a small cell, VASP's HSE06 repeated 172 sums of the two relaxation energies to 0.3% of their mean in the wider gaps, and to 0.5% in the narrower. In one more it ended in another electronic state, and was 55% higher. A barrier that rests on an extended curve is rough. Searching 61 defects again, with three times the random moves, found a lower state at 7 of their 183 stable charges (4%).", "definitions": "Q is the mass-weighted distance along the straight line from the higher charge's minimum (x = 0) to the lower's (x = 1). A charge's relaxation energy is its energy at the other's structure above its own minimum. Its phonon energy is from the cell's curvature along Q about that minimum, and its Huang–Rhys factor counts the phonons in its relaxation. A barrier on the curves is the least classical energy at which the two states meet, with the carrier at its band's edge. Tunnelling or a crossing off the line can make a real activation energy far lower, and a repulsive centre's field adds to it. Marcus's is (released − λ)²/4λ, for the mean relaxation energy λ, where the two are within twofold. A capture is inverted if it releases more than the final charge's relaxation energy. Light's energies are vertical ones, between the level and that band's edge. They're given where they lie in the gap and both charges keep the carrier on the defect, and don't show that it glows. A width is at half height, for a Gaussian. It takes one vibration along the line for all those in the cell, and so is narrower than they would give wherever soft and stiff ones both take part. A cross-section is for direct capture by many phonons alone, into one final structure, and is the coefficient over √(3kT/m), with the density-of-states mass. It leaves out capture through excited or hydrogen-like states, other vibrations, Auger capture and light, so a real one can be far larger. The carrier is taken to be in its band, though many oxides trap holes by themselves. A host's atom between the sites, with an empty site beside it, has sometimes just swung aside by about 1 Å, with its bonds whole. A small v is a vacancy.", "notes_with_values_in_HSE06_unless_they_name_another_method": ["Some of these results are doubtful; see the notes after them."], "band_gap_eV": {"HSE06": 8.11, "DD-r²SCAN": 10.15, "HISS": 9.45, "r²SCAN": 7.15}, "level_above_valence_band_eV": {"HSE06": 7.75, "DD-r²SCAN": 8.75, "HISS": 8.44, "r²SCAN": 6.87}, "distance_between_the_minima_u½Å": {"HSE06": 2.99, "DD-r²SCAN": 3.22, "HISS": 3.19, "r²SCAN": 2.94}, "longest_move_of_an_atom_Å": {"HSE06": 0.32, "DD-r²SCAN": 0.35, "HISS": 0.35, "r²SCAN": 0.31}, "part_of_each_relaxation_energy_from_ions_beyond_the_cell_eV": 0.39, "states": [{"charge": 0, "net_spin_μB": 0, "structure_in_HSE06": "One N lies on a 4-fold site of O, with 1 Si at 1.72 Å and 3 Al at 1.86 to 1.96 Å. One Si lies on a 6-fold site of Al, with 1 N at 1.72 Å and 5 O at 1.79 to 1.96 Å. Those two atoms are 1.72 Å apart.", "relaxation_energy_eV": {"HSE06": 2.52, "DD-r²SCAN": 2.66, "HISS": 2.68, "r²SCAN": 2.43}, "phonon_energy_meV": {"HSE06": 56, "DD-r²SCAN": 55, "HISS": 56, "r²SCAN": 55}, "Huang_Rhys_factor": {"HSE06": 41.0, "DD-r²SCAN": 45.0, "HISS": 45.0, "r²SCAN": 40.0}}, {"charge": -1, "net_spin_μB": 1, "structure_in_HSE06": "One N lies on a 4-fold site of O, with 1 Si at 1.68 Å and 3 Al at 1.85 to 1.96 Å. One Si lies 0.33 Å from a 6-fold site of Al, with 1 N at 1.68 Å and 2 O at 1.76 Å. Those two atoms are 1.68 Å apart.", "relaxation_is_a_rough_one_from_an_extended_curve_in": "HSE06, DD-r²SCAN, HISS and r²SCAN", "relaxation_energy_eV": {"HSE06": 2.39, "DD-r²SCAN": 2.96, "HISS": 2.97, "r²SCAN": 2.23}, "phonon_energy_meV": {"HSE06": 46, "DD-r²SCAN": 46, "HISS": 47, "r²SCAN": 46}, "Huang_Rhys_factor": {"HSE06": 47.0, "DD-r²SCAN": 59.0, "HISS": 59.0, "r²SCAN": 43.0}}], "electron_capture": {"reaction": "N_O–Si_Al(0) + e⁻ → N_O–Si_Al(-1)", "centre": "neutral", "energy_released_eV": {"HSE06": 0.36, "DD-r²SCAN": 1.4, "HISS": 1.01, "r²SCAN": 0.28}, "barrier_rests_on_an_extended_curve_in": "HSE06, DD-r²SCAN, HISS and r²SCAN", "Marcus's_barrier_eV": {"HSE06": 0.45, "DD-r²SCAN": 0.18, "HISS": 0.29, "r²SCAN": 0.45}, "absorbed_light_that_frees_the_carrier_eV": {"HSE06": 2.88, "DD-r²SCAN": 4.06, "HISS": 3.69, "r²SCAN": 2.71}, "direct_multiphonon_cross_section_at_300_K_cm²": {"HSE06": 2.7e-21, "DD-r²SCAN": 6.8e-17, "HISS": 6e-19, "r²SCAN": 2.3e-21}, "its_range_among_the_hybrids_in_decades": 4.4, "in_HSE06": {"coupling_eV_per_u½Å": 0.16, "coupling_taken_at": "N_O–Si_Al(-1)", "Sommerfeld_factor_at_300_K": 1.0, "coefficient_at_300_K_cm³_per_s": 5e-14, "cross_section_cm²": {"150 K": "under 1e-24", "450 K": 2.8e-19}, "its_activation_energy_near_300_K_eV": 0.33}}, "hole_capture": {"reaction": "N_O–Si_Al(-1) + h⁺ → N_O–Si_Al(0)", "centre": "attractive", "energy_released_eV": {"HSE06": 7.75, "DD-r²SCAN": 8.75, "HISS": 8.44, "r²SCAN": 6.87}, "barrier_on_the_curves_eV": {"HSE06": "over 2.5", "DD-r²SCAN": "over 2.5", "HISS": "over 2.5", "r²SCAN": "over 2.5"}, "Marcus's_barrier_eV": {"HSE06": "over 2.5", "DD-r²SCAN": "over 2.5", "HISS": "over 2.5", "r²SCAN": 2.21}, "emitted_light_eV": {"HSE06": 5.23, "DD-r²SCAN": 6.09, "HISS": 5.76, "r²SCAN": 4.44}, "its_width_at_0_K_eV": {"HSE06": 0.77, "DD-r²SCAN": 0.76, "HISS": 0.76, "r²SCAN": 0.76}, "doubts_on_the_cross_section": "In HSE06 the capture releases over three times its relaxation energy, where one vibration gives far too little, and other routes usually take over. An attractive centre often captures much faster through its hydrogen-like states.", "direct_multiphonon_cross_section_at_300_K_cm²": {"HSE06": "under 1e-24", "DD-r²SCAN": "under 1e-24", "HISS": "under 1e-24", "r²SCAN": "under 1e-24"}, "in_HSE06": {"coupling_eV_per_u½Å": 0.034, "coupling_taken_at": "N_O–Si_Al(-1)", "Sommerfeld_factor_at_300_K": 15.0}}, "agreement_between_methods": {"the_level_lies": {"in the gap's upper half": "HSE06, DD-r²SCAN, HISS and r²SCAN"}, "the_lower_barrier_on_the_curves_is": {"the electron's": "HSE06, DD-r²SCAN, HISS and r²SCAN"}, "the_electron's_capture_is": {"not inverted": "HSE06, DD-r²SCAN, HISS and r²SCAN"}, "the_hole's_capture_is": {"inverted": "HSE06, DD-r²SCAN, HISS and r²SCAN"}, "range_of_λ_among_the_hybrids_as_percent_of_its_mean": 14}, "atoms_in_HSE06": {"orbital_that_takes_the_carrier": "By Löwdin's projections at x = 0.5 and one k-point, which can make like atoms differ, it has 47% on Si1 (mostly s), 8% on O5 (mostly p), 6% on O4 (mostly p) and 6% on O3 (mostly p), and 6% on the half of the atoms that is furthest from the defect.", "bonds_and_near_distances_that_change_most_Å_from_0_to_-1": ["O5–Si1 1.964 → 2.486", "O4–Si1 1.925 → 2.372", "O3–Si1 1.921 → 2.361", "O1–Al4 2.082 → 1.955", "O5–Al6 1.892 → 1.774", "Al5–O2 2.056 → 1.949"], "columns": "atom | place at x = 0, in Å from the defect's middle | move to x = 1, in Å | moments at x = 0 and 1, in μB | Bader charges likewise", "nearest_atoms": ["N1 | 0.76 0.06 -0.40 | 0.05 0.01 -0.07 | 0.00 0.04 | -2.40 -2.41", "Si1 | -0.76 -0.06 0.40 | -0.01 0.00 -0.32 | 0.00 0.45 | 3.25 2.46", "O1 | -1.54 -1.47 -0.38 | 0.00 -0.06 -0.14 | 0.00 0.06 | -1.71 -1.74", "O2 | -1.70 1.25 -0.38 | -0.02 0.05 -0.13 | 0.00 0.06 | -1.72 -1.74", "Al1 | 1.54 -1.41 -1.23 | 0.03 -0.03 -0.03 | 0.00 0.00 | 2.57 2.57", "O3 | -0.14 1.18 1.73 | 0.12 0.11 0.14 | 0.00 0.07 | -1.72 -1.70", "O4 | -0.12 -1.30 1.72 | 0.05 -0.15 0.15 | 0.00 0.07 | -1.71 -1.70", "Al2 | 1.55 1.28 0.86 | -0.04 0.00 0.03 | 0.00 0.01 | 2.58 2.58", "Al3 | 1.53 1.27 -1.73 | 0.03 0.01 -0.02 | 0.00 0.01 | 2.58 2.58", "O5 | -2.24 -0.07 1.69 | -0.20 0.06 0.23 | 0.00 0.09 | -1.71 -1.70", "Al4 | -0.80 -2.82 -1.77 | -0.01 -0.01 0.00 | 0.00 0.01 | 2.59 2.59", "Al5 | -3.22 1.30 -1.77 | 0.01 0.02 0.00 | 0.00 0.01 | 2.59 2.59", "Al6 | -3.20 -1.45 2.57 | -0.03 0.00 0.05 | 0.00 0.01 | 2.59 2.58"]}, "curves_in_HSE06": {"columns": "x | Q in u½Å | the cell's energy in eV above its own minimum, of N_O–Si_Al(0) | of N_O–Si_Al(-1). Brackets mark a point that the curve leaves out, as one charge's electrons are changing their state there or before it, and a dash one that wasn't obtained.", "points": ["-0.71 | -2.12 | 2.648 | (3.429)", "-0.55 | -1.65 | 1.441 | (2.235)", "-0.39 | -1.16 | 0.636 | (1.441)", "-0.23 | -0.68 | 0.196 | (1.006)", "0.00 | 0.00 | 0.000 | (0.803)", "0.25 | 0.75 | 0.182 | (0.854)", "0.50 | 1.49 | 0.645 | 0.543", "0.75 | 2.24 | 1.308 | 0.143", "1.00 | 2.99 | 2.126 | 0.000", "1.25 | 3.73 | 3.073 | 0.139", "1.52 | 4.53 | 4.249 | 0.594", "1.80 | 5.38 | 5.646 | 1.394", "2.10 | 6.28 | 7.331 | 2.594"]}, "host_crystal": {"primitive_cell_Å": ["-4.7596 0.0000 0.0000", "2.3798 -4.1219 0.0000", "-2.3798 1.3740 4.3321"], "supercell_matrix": [[-2, -3, -1], [0, 2, -1], [3, 0, -1]], "nearest_image_Å": 12.7, "means_over_directions_in_r²SCAN": {"optical_permittivity": 3.1, "static_permittivity": 10.1, "mean_longitudinal_optical_phonon_meV": 108}, "masses_of_one_band_and_valley_in_HSE06": {"electron": {"density_of_states": 0.38, "harmonic_mean": 0.38}, "hole": {"density_of_states": 2.1, "harmonic_mean": 0.9}}}, "notes_on_the_results": {"notes_with_values_in_HSE06_unless_they_name_another_method": ["N_O–Si_Al(-1) is never the lowest charge (a negative U), by at least 0.49 eV: 0 and -2 are equal at 7.27 eV from the valence band's edge."]}, "run_times": ["HSE06 relaxation and search for lower electronic states in our DFT code, 3 runs (190 atoms): 20 to 23 s each on one H100.", "HSE06 in our DFT code: both charges' relaxations, the points of both curves, and the searches for lower electronic states (190 atoms): 154 s on one H100.", "HSE06 relaxation of the perfect supercell, and band edges in the primitive cell, in our DFT code (190 atoms): 22 s on one H200.", "HSE06 electron–phonon couplings with the band edges in our DFT code (190 atoms): 80 s on one H100.", "DD-r²SCAN in our DFT code: both charges' relaxations, the points of both curves, and the searches for lower electronic states (190 atoms): 247 s on one H100.", "DD-r²SCAN relaxation of the perfect supercell, and band edges in the primitive cell, in our DFT code (190 atoms): 14 s on one H200.", "HISS in our DFT code: both charges' relaxations, the points of both curves, and the searches for lower electronic states (190 atoms): 210 s on one H100.", "HISS relaxation of the perfect supercell, and band edges in the primitive cell, in our DFT code (190 atoms): 28 s on one H200.", "r²SCAN in our DFT code: both charges' relaxations, the points of both curves, and the searches for lower electronic states (190 atoms): 616 s on 32 vCPUs (Intel Xeon 6975P-C).", "r²SCAN relaxation of the perfect supercell, and band edges in the primitive cell, in our DFT code (190 atoms): 12 s on 32 vCPUs (AMD EPYC)."]}